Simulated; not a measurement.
{"formula": "LaTcRhSi2", "space_group": "I-4m2", "property": "Bader charges", "method": {"name": "r²SCAN, with Bader's analysis of the density", "program": "our DFT code", "known_error": "In our tests on over 100 crystals, our DFT code's and VASP's mean charges of an element differed by 0.01 e in the median, and by about 0.3 e at most, in perchlorates, where our DFT code's match a calculation with all the electrons."}, "notes": ["A Bader charge is not an oxidation state: in a salt it's usually smaller, and in an alloy it also counts how the atoms share the space.", "Our own script averages the atoms' charges, and gives any maximum of the density on a bond between two like atoms of a non-metal or metalloid to those atoms.", "Electrons between the atoms, as in an electride, count as an atom's unless the density has a maximum there."], "values": {"mean_charges_e": {"La": 1.58, "Tc": -0.65, "Rh": -1.08, "Si": 0.07}, "mean_basin_volumes_Å3": {"La": 20.6, "Tc": 19.0, "Rh": 19.5, "Si": 15.6}}, "structure": {"cell": {"a": 4.249, "c": 10.003}, "sites": [["La", "2a", 0, 0, 0], ["Tc", "2c", 0, 0.5, 0.25], ["Rh", "2d", 0, 0.5, 0.75], ["Si", "4e", 0, 0, 0.3612]], "relaxed_in": "r²SCAN", "starting_structure": "a calculated one from the Open Quantum Materials Database"}, "ground_state": {"method": "r²SCAN", "program": "our DFT code", "energy_above_hull_meV_per_atom": 0, "magnetic_order": "none"}, "run_times": {"this_property": ["Our DFT code, r²SCAN single point with Bader charges (5 atoms, 972 k-points): 33 s on 4 vCPUs (Intel Xeon)."]}}